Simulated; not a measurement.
{"step": "CoH(PF3)3* → Co(PF3)3* + H*", "face": "CoSi₂(111)", "about": "Part of a network of reactions for the thermal atomic layer deposition of CoSi2 on itself. The slab was cut from the crystal at rev-vdW-DF2's lattice (a = 5.349 Å), and is 10.7 Å thick, with its lowest 50% of atoms held and Si outermost. In rev-vdW-DF2 it had the lowest surface energy of 18 endings of 9 low-index faces that aren't polar, each in its smallest cell, at chemical potentials midway between those of the film's equilibria with its two neighbouring solids. In rev-vdW-DF2's tests of this slab with Cl, CO and an adatom, a finer k-mesh than the energies' moved an energy of adsorption by up to 0.02 eV (1.6%), a wider cell (where the site was the same) by 0.01 eV (1.2%), and more held layers by 0.09 eV (7.5%), where the percentages are of those energies' mean size.", "method": "Plane-wave PAW DFT in our DFT code. rev-vdW-DF2 made the structures and vibrations, from starts that learned potentials proposed, and r²SCAN+rVV10, optB88-vdW and RPBE are single points on those structures. optB88-vdW is close kin to rev-vdW-DF2, so their agreement shows little, and RPBE has no dispersion, so it binds large fragments too weakly. A star marks what is adsorbed. Each fragment is alone in its cell on a clean face, where a film that grows is crowded and rough. Energies are electronic, with no zero-point energy unless they say so. The slab is Co48Si96, with its lowest 72 atoms held, in a cell of 1.49 nm² by 27.5 Å, with a dipole correction. Its k-mesh is 2×2 shifted for structures and 3×3 shifted for energies, which are extrapolated from a Gaussian smearing of 0.2 eV. Each energy had a search for lower electronic states. rev-vdW-DF2's also tested for a magnet, and the other methods have spin only where it found one. Wavenumbers are with the slab held still, so by the reduced mass the stretch of a bond to one of its atoms is too low, by up to about half where that atom is much the lighter. Reactants and products are each at their lowest found, and apart, from runs that aren't among those timed here. Atoms count as bonded within 1.22 times the sum of their covalent radii plus 0.1 Å, and hollows of different stacking aren't told apart.", "search": "The learned potential PET-MAD began 18 scans and 40 guesses with the bonds half made, and refined the lowest, which it also tried at 24 other places. Another learned potential climbed from 32 copies of the lowest tops. DFT tried 3 of the lowest paths, and a lower one may exist. Moves between sites and conformers are taken to be faster than the step. One calculator jumped between all these structures, which is the likely cause of any warning on its trajectory's energy.", "known_errors": ["Against 15 barriers of small molecules on Ru, Rh, Ir and NiAl, derived from measurements (three are those of functionals that match molecular beams, one of them RPBE), the mean absolute error was 0.41 eV (46% of the mean size) in rev-vdW-DF2, 0.50 (55%) in r²SCAN+rVV10, 0.35 (39%) in optB88-vdW and 0.16 (18%) in RPBE. On average rev-vdW-DF2 put the 7 from the gas 0.56 eV (77%) too low, the 5 splittings on the surface 0.29 eV (31%) too low and the 3 recombinations 0.28 eV (22%) too high. In rev-vdW-DF2, 29 differences between them of over 0.2 eV (0.87 on average) were 58% off, and 86% had the right sign. So rev-vdW-DF2 missed our pass mark (0.2 eV and 25%, with differences under 50% off and 85% right in sign). RPBE met it. Trends between faces are barely tested. No measured case had a halogen, a precursor or a large ligand, or was on Mo or a silicide.", "In all 26 whole reactions that were checked against tabulated enthalpies (of metal halides, carbonyls and RuO₄), all four methods put the way from the gaseous precursor to the film too far uphill, by a mean 1.6 to 1.9 eV a molecule (47% to 57% of the mean size). Their spread doesn't show this error, and how it's shared among the steps is unknown.", "A random 162 steps were searched again on PET-MAD alone, about three times as hard and from another seed. In rev-vdW-DF2 its top was over 0.1 eV lower (about 14% of a typical barrier) in 24, and that much higher in 11. Only 10 of the lower ones were converged saddles that lead to the products, and those were at most 0.5 eV lower.", "As a test of the program alone, VASP made r²SCAN+rVV10 single points on the same structures for 1099 steps of smaller fragments without spin. Its barriers differed from our DFT code's by a mean 0.004 eV (0.6% of their mean size), and by at most 0.03."], "outcome": "The top is a saddle that was converged on DFT's forces, with a negative curvature along its mode. DFT relaxations from its two sides gave the structures before and after it. Those could stop at 0.05 eV/Å, so either may be a shelf and no true minimum.", "top_above_the_reactants_eV": {"rev-vdW-DF2": 0.36, "r²SCAN+rVV10": 0.28, "optB88-vdW": 0.36, "RPBE": 0.34, "range": "0.08 eV, 24% of their mean size (0.08 eV without RPBE)"}, "reaction_energy_eV": {"rev-vdW-DF2": -0.21, "r²SCAN+rVV10": -0.22, "optB88-vdW": -0.21, "RPBE": -0.19, "range": "0.03 eV, 14% of their mean size (0.01 eV without RPBE)", "signs": "agree"}, "rates": {"about": "By transition-state theory, at kT/h over the highest in free energy of the top and the two sides, with no tunnelling, diffusion or count of equivalent paths. Where two fragments meet, a constant is per site, and is to be multiplied by both coverages. The adsorbate's atoms vibrate harmonically on a rigid slab, with imaginary modes and those under 50 cm⁻¹ raised to that, which understates the entropy of what is loosely bound.", "°C": [200, 300, 400], "forward": {"rev-vdW-DF2_zero_point_change_to_the_top_eV": -0.02, "rev-vdW-DF2_prefactor_over_the_top_at_300_°C_per_s": "2.9e+12", "log10_rate_constant_per_s": {"rev-vdW-DF2": [8.9, 9.5, 10.0], "r²SCAN+rVV10": [9.7, 10.2, 10.6], "optB88-vdW": [8.9, 9.5, 10.0], "RPBE": [9.1, 9.7, 10.1], "range": [0.8, 0.7, 0.6], "range_without_RPBE": [0.8, 0.7, 0.6]}}, "backward": {"rev-vdW-DF2_zero_point_change_to_the_top_eV": -0.02, "rev-vdW-DF2_prefactor_over_the_top_at_300_°C_per_s": "4.1e+12", "log10_rate_constant_per_s": {"rev-vdW-DF2": [6.8, 7.8, 8.6], "r²SCAN+rVV10": [7.5, 8.4, 9.1], "optB88-vdW": [6.8, 7.8, 8.5], "RPBE": [7.2, 8.2, 8.8], "range": [0.7, 0.6, 0.6], "range_without_RPBE": [0.7, 0.6, 0.6]}}}, "in_rev-vdW-DF2": {"apart": {"CoH(PF3)3*": "Co to 1 Co and 2 Si; H to 1 Co", "Co(PF3)3*": "Co to 1 Co and 3 Si", "H*": "H to 1 Co and 1 Si"}, "along_the_path": {"before": {"eV_against_the_top_on_the_structures_mesh": -0.38, "parting_Co1–H14_Å": 1.64, "bonded": "Co to 1 Co and 2 Si; H to 1 Co"}, "top": {"eV_against_the_top_on_the_structures_mesh": 0.0, "parting_Co1–H14_Å": 2.31, "bonded": "Co to 1 Co and 1 Si; H to 1 Co and 1 Si"}, "after": {"eV_against_the_top_on_the_structures_mesh": -0.16, "parting_Co1–H14_Å": 3.09, "bonded": "Co to 1 Si; H to 1 Co and 1 Si"}}, "at_the_top": {"bonds_to_the_slab_Å": {"Co1–Si(s)": [2.25], "Co1–Co(s)": [2.81], "H14–Co(s)": [1.59], "H14–Si(s)": [1.78]}, "own_bonds_Å": {"Co1–P3": 2.07, "F2–P3": 1.58, "P3–F4": 1.58, "P3–F5": 1.59, "Co1–P7": 2.07, "F6–P7": 1.58, "P7–F8": 1.58, "P7–F9": 1.59, "Co1–P11": 2.12, "F10–P11": 1.58, "P11–F12": 1.58, "P11–F13": 1.58}, "bader_charge_e": -0.63, "bader_charges_e": {"Co1": -0.05, "F2": -0.79, "P3": 2.34, "F4": -0.8, "F5": -0.81, "F6": -0.79, "P7": 2.31, "F8": -0.81, "F9": -0.81, "F10": -0.8, "P11": 2.3, "F12": -0.8, "F13": -0.78}, "work_function_eV": {"clean": 5.15, "with_it": 5.44}, "d_band_centre_of_the_bonded_atoms_when_clean_eV": -1.25, "largest_move_of_a_slab_atom_Å": 0.2, "wavenumbers_cm-1": "54i 15 32 39 43 51 57 73 75 80 87 130 166 183 187 203 207 209 299 313 322 334 338 351 360 369 377 452 483 488 499 646 778 782 793 799 802 806 815 817 860 1505", "structure_Å": "Co1 0.00 0.00 1.96; F2 -0.01 1.78 4.52; P3 -0.28 1.79 2.97; F4 -1.72 2.45 3.03; F5 0.54 3.11 2.64; F6 -1.47 -1.00 4.45; P7 -1.55 -1.03 2.87; F8 -3.03 -0.48 2.76; F9 -1.88 -2.58 2.75; F10 2.02 -2.35 3.00; P11 1.60 -0.83 3.06; F12 3.05 -0.19 2.96; F13 1.46 -0.74 4.63; H14 1.66 1.21 0.92; Co(s) 1.26 0.56 -0.48; Si(s) -0.98 0.68 0.04; Si(s) 2.42 2.53 -0.01"}}, "notes": ["Whatever has over nine atoms other than H is in a wider cell than the rest. Each energy is taken against its own cell's clean slab."], "run_times": ["a search for a fragment's poses with the learned potential PET-MAD (158 atoms): 1,597 s on 16 vCPUs (AMD EPYC).", "a search for a step's saddles with the learned potential PET-MAD (158 atoms): 3,622 s on 16 vCPUs (AMD EPYC).", "rev-vdW-DF2 search for a saddle and its ends in our DFT code, with the learned potential PET-MAD choosing the steps, 2 runs (158 atoms): 1,210 to 1,791 s each on 16 vCPUs (AMD EPYC).", "rev-vdW-DF2 relaxation of a slab in our DFT code (144 atoms): 66 s on 16 vCPUs (AMD EPYC).", "rev-vdW-DF2 single point on a slab in our DFT code, with a search for lower electronic states, 3 runs (144 to 158 atoms): 46 to 820 s each on 16 vCPUs (AMD EPYC).", "r²SCAN+rVV10 single point on a slab in our DFT code, with a search for lower electronic states, 2 runs (144 to 158 atoms): 345 to 591 s each on 16 vCPUs (AMD EPYC, Intel Xeon).", "optB88-vdW single point on a slab in our DFT code, with a search for lower electronic states, 2 runs (144 to 158 atoms): 88 to 118 s each on 16 vCPUs (AMD EPYC).", "RPBE single point on a slab in our DFT code, with a search for lower electronic states, 2 runs (144 to 158 atoms): 107 to 125 s each on 16 vCPUs (AMD EPYC).", "searches for saddles and their ends with a learned potential, and not DFT (158 atoms): 29 s on one shared H100.", "rev-vdW-DF2 force constants of an adsorbate by finite differences in our DFT code, 3 runs (158 atoms): 788 to 1,939 s each on 16 vCPUs (AMD EPYC, Intel Xeon)."]}